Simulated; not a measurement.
{"material": "amorphous Hf₀.₇Ti₀.₃O₂ on Si₃Ge", "family": "amorphous insulators on silicon, germanium and other cubic channels", "design": {"channel": "Si3Ge", "host": "Hf", "guest": "Ti", "share": 0.3, "nitrogen": 0}, "what": "one periodic stack of amorphous Hf₀.₇Ti₀.₃O₂ and Si₃Ge(001), with two interfaces", "formula": "Hf26Ti11Ge24O90Si64", "method": "A stack is periodic, with two abrupt interfaces on Si₃Ge(001), and has no native oxide, interlayer, hydrogen or fixed charge. The insulator has just enough extra anions to take the electrons of the faces' cut bonds. The channel is an unstrained, ordered cell of eight atoms, and not a random alloy. The insulator was melted and quenched between the faces by the learned potential PET-MAD, with every mass set to 25 u, under restraints that keep the channel whole, its back bonds free of anions, the anions apart and the film unpolarised. Then r²SCAN relaxed it for up to about eight steps at one k-point, with the channel's inner planes held, and lined up the two sides by the potentials at their atoms. The insulator's edges are medians over 6 cells of the glass alone, which PET-MAD quenched and r²SCAN relaxed. They are from PBE0 with 1/ε∞ of exact exchange, in one snapshot of PET-MAD's zero-point and 300 K vibrations. The channel's edges are HSE06's at r²SCAN's lattice, with the valence edge raised as spin–orbit coupling raises r²SCAN's. The code is our DFT code, but for the channel's lattice and spin–orbit shift and the glass's ε∞, which are VASP's.", "check_against_measurements": {"summary": "This method failed its check, against internal photoemission from one group on 12 channels and photoemission from seven groups on silicon. Between channels, a change in the insulator's conduction edge over the channel's valence edge was 0.68 eV off (root mean square), where 0.5 was allowed and predicting no change gives 0.70. A change of insulator was 0.69 eV off for electrons, against 0.64, and 0.87 for holes, against 0.92. Without silica, both were about twice as far off as predicting no change. Against internal photoemission, the conduction edges of insulators other than silica lay 0.5 eV too low on silicon, on average, and 0.5 eV too high on germanium. Barriers for holes were 0.7 eV too high on average, and Al₂O₃'s and HfO₂'s on silicon 0.9 to 2.3 eV too high. Nine of the alloy channels weren't compared, SiGe among them. The channel's gap, which the barrier for electrons subtracts, is unchecked, as are the density, the permittivity and the bonds.", "properties": {}}, "caveats": ["The potential feels no long-range field, and it sets where the ions near the interface end up, and so the interface's dipole. Melting eight pairs again in r²SCAN moved their mean barriers by up to 0.7 eV, and the standard errors leave that out.", "A stack has a gap if r²SCAN gives it over 0.3 eV at its one k-point. The others are averaged in, and the mean is unsound if they are the majority.", "By our own rule, a cell is partly crystallised if its cations' strongest Bragg peak is over half a perfect crystal's. Glassy ones have 0.15 to 0.4 of it, and some lie between.", "The hybrid's gaps of these glasses can miss those of real films by about 2 eV either way. Silica's is 9.9 eV against a measured 8.9 (Afanas'ev and Stesmans, 2000)."], "against_photoemission": "This very pair wasn't compared. In the check's HfO₂ on Si, the insulator's conduction edge over the channel's valence edge is 0.65 eV below the median of 3 series of measurements (whose values span 0.1 eV), and the barrier for holes is 1.12 eV above the median of 6 series of measurements (whose values span 0.6 eV). In the check's Hf₀.₇Si₀.₃O₂ on Si, the insulator's conduction edge over the channel's valence edge is 0.37 eV below the median of 2 series of measurements (whose values span 0.5 eV), and the barrier for holes is 1.20 eV above the median of 2 series of measurements (whose values span 0.6 eV). In the check's Hf₀.₉Si₀.₁O₂ on Si, the insulator's conduction edge over the channel's valence edge is 0.25 eV below one group's measured value, and the barrier for holes is 0.63 eV above one group's measured value. This design may miss by another amount.", "this_stack": {"electron_barrier_ev": 1.607, "hole_barrier_ev": 2.769, "r2scan_gap_at_one_k_point_ev": 1.167}, "mean_of_all_stacks": {"electron_barrier_ev": 0.998, "hole_barrier_ev": 3.378, "percent_with_a_gap": 80.0}, "partly_crystallised": false, "strongest_bragg_peak_of_the_cations": 0.238, "mean_atom_of_the_channel_faces": {"bonds_to_insulator_anions": 2.0, "bonds_to_insulator_cations": 0.0, "bonds_along_the_face": 0.0, "share_with_under_four_bonds": 0.0}, "largest_force_left_ev_angstrom": 0.071, "quench_ps": 13.8, "structure_from_learned_potential": {"lattice_angstrom": [[10.99, 0.0, 0.0], [0.0, 10.99, 0.0], [0.0, 0.0, 30.474]], "sites_fractional": [["Si", 0.9606, 0.9964, 0.4539], ["Si", 0.303, 0.286, 0.459], ["Si", 0.9566, 0.4785, 0.4526], ["Si", 0.2752, 0.7719, 0.4532], ["Si", 0.4715, 0.9909, 0.4541], ["Si", 0.7418, 0.2824, 0.4513], ["Si", 0.4744, 0.5166, 0.4465], ["Si", 0.7739, 0.7732, 0.4456], ["Ge", 0.1215, 0.3673, 0.4165], ["Si", 0.3811, 0.1388, 0.4078], ["Ge", 0.1174, 0.8813, 0.4137], ["Si", 0.3685, 0.6446, 0.4006], ["Ge", 0.614, 0.3911, 0.4044], ["Si", 0.861, 0.1373, 0.4083], ["Ge", 0.6167, 0.8795, 0.4084], ["Si", 0.8801, 0.629, 0.4037], ["Si", 0.0001, 0.2493, 0.3637], ["Ge", 0.2483, 0.0053, 0.3642], ["Si", 0.0064, 0.7546, 0.3615], ["Ge", 0.2432, 0.4972, 0.3632], ["Si", 0.5017, 0.2527, 0.3599], ["Ge", 0.7472, 0.0034, 0.3616], ["Si", 0.5039, 0.7551, 0.3589], ["Ge", 0.7511, 0.5066, 0.3592], ["Si", 0.1236, 0.1264, 0.3156], ["Si", 0.3764, 0.3736, 0.3156], ["Si", 0.1236, 0.6264, 0.3156], ["Si", 0.3764, 0.8736, 0.3156], ["Si", 0.6236, 0.1264, 0.3156], ["Si", 0.8764, 0.3736, 0.3156], ["Si", 0.6236, 0.6264, 0.3156], ["Si", 0.8764, 0.8736, 0.3156], ["Si", 0.9986, 0.0014, 0.2715], ["Si", 0.2514, 0.2486, 0.2715], ["Si", 0.9986, 0.5014, 0.2715], ["Si", 0.2514, 0.7486, 0.2715], ["Si", 0.4986, 0.0014, 0.2715], ["Si", 0.7514, 0.2486, 0.2715], ["Si", 0.4986, 0.5014, 0.2715], ["Si", 0.7514, 0.7486, 0.2715], ["Ge", 0.1236, 0.3736, 0.2264], ["Si", 0.3764, 0.1264, 0.2264], ["Ge", 0.1236, 0.8736, 0.2264], ["Si", 0.3764, 0.6264, 0.2264], ["Ge", 0.6236, 0.3736, 0.2264], ["Si", 0.8764, 0.1264, 0.2264], ["Ge", 0.6236, 0.8736, 0.2264], ["Si", 0.8764, 0.6264, 0.2264], ["Si", 0.9986, 0.2486, 0.1803], ["Ge", 0.2514, 0.0014, 0.1803], ["Si", 0.9986, 0.7486, 0.1803], ["Ge", 0.2514, 0.5014, 0.1803], ["Si", 0.4986, 0.2486, 0.1803], ["Ge", 0.7514, 0.0014, 0.1803], ["Si", 0.4986, 0.7486, 0.1803], ["Ge", 0.7514, 0.5014, 0.1803], ["Si", 0.1236, 0.1264, 0.1352], ["Si", 0.3764, 0.3736, 0.1352], ["Si", 0.1236, 0.6264, 0.1352], ["Si", 0.3764, 0.8736, 0.1352], ["Si", 0.6236, 0.1264, 0.1352], ["Si", 0.8764, 0.3736, 0.1352], ["Si", 0.6236, 0.6264, 0.1352], ["Si", 0.8764, 0.8736, 0.1352], ["Si", 0.0002, 0.9989, 0.0896], ["Si", 0.2535, 0.2448, 0.0897], ["Si", 0.999, 0.5, 0.0921], ["Si", 0.2564, 0.7414, 0.0922], ["Si", 0.5041, 0.994, 0.0901], ["Si", 0.7529, 0.2446, 0.0904], ["Si", 0.4995, 0.4978, 0.0894], ["Si", 0.7506, 0.748, 0.0897], ["Ge", 0.1195, 0.3696, 0.0473], ["Si", 0.3814, 0.1181, 0.0453], ["Ge", 0.1227, 0.8576, 0.049], ["Si", 0.376, 0.6209, 0.0436], ["Ge", 0.6163, 0.3591, 0.045], ["Si", 0.8744, 0.1199, 0.0431], ["Ge", 0.6165, 0.8559, 0.0415], ["Si", 0.8789, 0.6243, 0.0465], ["Si", 0.9839, 0.2629, 0.0013], ["Ge", 0.2775, 0.9563, 0.006], ["Si", 0.0171, 0.7263, 0.0001], ["Ge", 0.2232, 0.5146, 0.9997], ["Si", 0.5147, 0.2179, 0.9965], ["Ge", 0.7267, 0.006, 0.997], ["Si", 0.4786, 0.7441, 0.9917], ["Ge", 0.7633, 0.4784, 0.0036], ["O", 0.215, 0.8669, 0.6156], ["O", 0.6538, 0.6224, 0.5772], ["O", 0.3956, 0.7932, 0.7663], ["O", 0.4333, 0.4107, 0.5626], ["Hf", 0.0233, 0.6322, 0.5517], ["O", 0.7531, 0.9591, 0.9418], ["O", 0.5098, 0.5796, 0.4949], ["O", 0.9488, 0.9547, 0.6875], ["Hf", 0.153, 0.4761, 0.7334], ["O", 0.3627, 0.4282, 0.4669], ["O", 0.3823, 0.8522, 0.9807], ["O", 0.9179, 0.6003, 0.6009], ["O", 0.7466, 0.7324, 0.8969], ["O", 0.754, 0.5735, 0.789], ["Hf", 0.2962, 0.9439, 0.751], ["Ti", 0.6506, 0.9778, 0.8904], ["O", 0.8003, 0.9609, 0.8578], ["Hf", 0.5578, 0.4951, 0.6068], ["Hf", 0.7938, 0.695, 0.7446], ["Hf", 0.8564, 0.3969, 0.9107], ["Ti", 0.1012, 0.9606, 0.6487], ["O", 0.3529, 0.1611, 0.6645], ["Hf", 0.429, 0.8196, 0.835], ["O", 0.6829, 0.1105, 0.7467], ["Ti", 0.3657, 0.7963, 0.6154], ["O", 0.0152, 0.4811, 0.685], ["O", 0.6804, 0.9815, 0.6686], ["O", 0.4232, 0.2261, 0.8211], ["O", 0.142, 0.8764, 0.7859], ["O", 0.8078, 0.1053, 0.5962], ["O", 0.5622, 0.9654, 0.8002], ["O", 0.5342, 0.6742, 0.8435], ["O", 0.6122, 0.1245, 0.8724], ["Hf", 0.5155, 0.2511, 0.5364], ["O", 0.2082, 0.3471, 0.6844], ["Ti", 0.605, 0.6924, 0.5278], ["O", 0.2616, 0.455, 0.9483], ["O", 0.059, 0.2104, 0.9599], ["O", 0.8234, 0.642, 0.6851], ["Hf", 0.8911, 0.8385, 0.9012], ["O", 0.4632, 0.4514, 0.8747], ["O", 0.1096, 0.5279, 0.7984], ["Hf", 0.0381, 0.2826, 0.6677], ["O", 0.6001, 0.3499, 0.8059], ["O", 0.1994, 0.9959, 0.9577], ["Hf", 0.5061, 0.0792, 0.6539], ["O", 0.6064, 0.2393, 0.6602], ["O", 0.5362, 0.1246, 0.5822], ["O", 0.1621, 0.9231, 0.7053], ["O", 0.0763, 0.2088, 0.8376], ["O", 0.7529, 0.3654, 0.7395], ["O", 0.851, 0.3777, 0.4643], ["Ti", 0.7587, 0.421, 0.8067], ["Ti", 0.8325, 0.0229, 0.6506], ["O", 0.6459, 0.3485, 0.5749], ["Hf", 0.33, 0.5526, 0.5372], ["O", 0.4575, 0.9847, 0.711], ["O", 0.3934, 0.7541, 0.6683], ["O", 0.7157, 0.9103, 0.5515], ["Hf", 0.4408, 0.6557, 0.7219], ["Hf", 0.592, 0.3871, 0.7081], ["O", 0.7137, 0.4456, 0.6492], ["O", 0.1761, 0.5469, 0.5662], ["O", 0.2538, 0.1277, 0.7552], ["O", 0.112, 0.6246, 0.9823], ["Hf", 0.6188, 0.6083, 0.895], ["O", 0.7294, 0.503, 0.9476], ["O", 0.8525, 0.1779, 0.6774], ["O", 0.2505, 0.3679, 0.8474], ["Hf", 0.8499, 0.2068, 0.749], ["O", 0.9529, 0.8, 0.9615], ["Hf", 0.9096, 0.1145, 0.8481], ["O", 0.9228, 0.3775, 0.8079], ["Hf", 0.4256, 0.4108, 0.8088], ["Hf", 0.1146, 0.7126, 0.8161], ["O", 0.9575, 0.9359, 0.6113], ["Hf", 0.7545, 0.2714, 0.6199], ["Ti", 0.3159, 0.2433, 0.716], ["O", 0.6496, 0.2528, 0.4915], ["O", 0.3465, 0.231, 0.5059], ["O", 0.4747, 0.2672, 0.7315], ["O", 0.3213, 0.9891, 0.8191], ["O", 0.014, 0.2737, 0.731], ["O", 0.1023, 0.1216, 0.6441], ["O", 0.2622, 0.1711, 0.8952], ["O", 0.364, 0.8897, 0.4623], ["O", 0.4981, 0.5056, 0.7548], ["O", 0.5197, 0.0441, 0.5016], ["Hf", 0.5966, 0.1552, 0.8078], ["O", 0.2745, 0.7298, 0.844], ["O", 0.7301, 0.7033, 0.4899], ["Ti", 0.1287, 0.0994, 0.9228], ["O", 0.9873, 0.8007, 0.5375], ["O", 0.8591, 0.8865, 0.4627], ["O", 0.8597, 0.228, 0.8963], ["O", 0.9764, 0.0485, 0.5036], ["O", 0.6177, 0.1213, 0.9815], ["O", 0.4771, 0.9256, 0.6108], ["Ti", 0.8804, 0.523, 0.6508], ["Ti", 0.0731, 0.3918, 0.8365], ["O", 0.4993, 0.818, 0.5334], ["O", 0.4105, 0.642, 0.5857], ["O", 0.0177, 0.4473, 0.8876], ["O", 0.0141, 0.009, 0.8927], ["O", 0.919, 0.3529, 0.6226], ["O", 0.7999, 0.8775, 0.7518], ["O", 0.2794, 0.3689, 0.7637], ["O", 0.5133, 0.8943, 0.8879], ["O", 0.9759, 0.7264, 0.7618], ["O", 0.738, 0.4675, 0.8672], ["Hf", 0.3458, 0.3497, 0.9081], ["O", 0.9886, 0.5423, 0.4983], ["Ti", 0.5612, 0.9612, 0.5551], ["Hf", 0.8958, 0.9477, 0.5505], ["Hf", 0.2565, 0.1581, 0.8252], ["O", 0.8863, 0.366, 0.9812], ["O", 0.4521, 0.2781, 0.9547], ["O", 0.2599, 0.6858, 0.4962], ["O", 0.9988, 0.7489, 0.8617], ["Hf", 0.9911, 0.9089, 0.7492], ["O", 0.9447, 0.0635, 0.7811], ["Hf", 0.6236, 0.9333, 0.7392], ["O", 0.4982, 0.514, 0.6696], ["O", 0.2618, 0.608, 0.7255], ["O", 0.6127, 0.7439, 0.7294], ["O", 0.5283, 0.6693, 0.9503], ["O", 0.777, 0.2074, 0.8129]]}, "structure_after_r2scan": {"lattice_angstrom": [[10.99, 0.0, 0.0], [0.0, 10.99, 0.0], [0.0, 0.0, 30.474]], "sites_fractional": [["Si", 0.9574, 0.996, 0.4534], ["Si", 0.306, 0.2905, 0.4585], ["Si", 0.9573, 0.4776, 0.4516], ["Si", 0.2735, 0.7727, 0.4538], ["Si", 0.4703, 0.9892, 0.4539], ["Si", 0.7433, 0.283, 0.4506], ["Si", 0.4758, 0.5239, 0.4482], ["Si", 0.7729, 0.7721, 0.4453], ["Ge", 0.1222, 0.3692, 0.4164], ["Si", 0.3826, 0.1412, 0.4082], ["Ge", 0.1158, 0.8817, 0.4144], ["Si", 0.3678, 0.6462, 0.4013], ["Ge", 0.6129, 0.3941, 0.4058], ["Si", 0.8608, 0.1378, 0.4079], ["Ge", 0.615, 0.8781, 0.4085], ["Si", 0.8804, 0.6292, 0.4036], ["Si", 0.0008, 0.2494, 0.3633], ["Ge", 0.2493, 0.0056, 0.3643], ["Si", 0.0065, 0.7546, 0.3613], ["Ge", 0.2451, 0.4977, 0.363], ["Si", 0.503, 0.2542, 0.3599], ["Ge", 0.7476, 0.0026, 0.3613], ["Si", 0.5026, 0.7545, 0.3585], ["Ge", 0.7511, 0.5066, 0.3592], ["Si", 0.1236, 0.1264, 0.3156], ["Si", 0.3764, 0.3736, 0.3156], ["Si", 0.1236, 0.6264, 0.3156], ["Si", 0.3764, 0.8736, 0.3156], ["Si", 0.6236, 0.1264, 0.3156], ["Si", 0.8764, 0.3736, 0.3156], ["Si", 0.6236, 0.6264, 0.3156], ["Si", 0.8764, 0.8736, 0.3156], ["Si", 0.9986, 0.0014, 0.2715], ["Si", 0.2514, 0.2486, 0.2715], ["Si", 0.9986, 0.5014, 0.2715], ["Si", 0.2514, 0.7486, 0.2715], ["Si", 0.4986, 0.0014, 0.2715], ["Si", 0.7514, 0.2486, 0.2715], ["Si", 0.4986, 0.5014, 0.2715], ["Si", 0.7514, 0.7486, 0.2715], ["Ge", 0.1236, 0.3736, 0.2264], ["Si", 0.3764, 0.1264, 0.2264], ["Ge", 0.1236, 0.8736, 0.2264], ["Si", 0.3764, 0.6264, 0.2264], ["Ge", 0.6236, 0.3736, 0.2264], ["Si", 0.8764, 0.1264, 0.2264], ["Ge", 0.6236, 0.8736, 0.2264], ["Si", 0.8764, 0.6264, 0.2264], ["Si", 0.9986, 0.2486, 0.1803], ["Ge", 0.2514, 0.0014, 0.1803], ["Si", 0.9986, 0.7486, 0.1803], ["Ge", 0.2514, 0.5014, 0.1803], ["Si", 0.4986, 0.2486, 0.1803], ["Ge", 0.7514, 0.0014, 0.1803], ["Si", 0.4986, 0.7486, 0.1803], ["Ge", 0.7514, 0.5014, 0.1803], ["Si", 0.1236, 0.1264, 0.1352], ["Si", 0.3764, 0.3736, 0.1352], ["Si", 0.1236, 0.6264, 0.1352], ["Si", 0.3764, 0.8736, 0.1352], ["Si", 0.6236, 0.1264, 0.1352], ["Si", 0.8764, 0.3736, 0.1352], ["Si", 0.6236, 0.6264, 0.1352], ["Si", 0.8764, 0.8736, 0.1352], ["Si", 0.0019, 0.9982, 0.0899], ["Si", 0.2553, 0.2439, 0.0898], ["Si", 0.0011, 0.4986, 0.0918], ["Si", 0.2568, 0.7415, 0.0921], ["Si", 0.5053, 0.9934, 0.0901], ["Si", 0.7533, 0.245, 0.0906], ["Si", 0.5017, 0.4956, 0.0893], ["Si", 0.753, 0.7461, 0.0898], ["Ge", 0.1246, 0.37, 0.0468], ["Si", 0.3838, 0.1185, 0.0447], ["Ge", 0.1251, 0.8602, 0.0481], ["Si", 0.3801, 0.6209, 0.044], ["Ge", 0.62, 0.3588, 0.0434], ["Si", 0.8779, 0.1225, 0.0438], ["Ge", 0.6217, 0.8577, 0.0417], ["Si", 0.8824, 0.6245, 0.0456], ["Si", 0.9885, 0.2632, 0.0015], ["Ge", 0.2823, 0.9568, 0.0056], ["Si", 0.0232, 0.7256, 0.9999], ["Ge", 0.23, 0.5152, 0.0], ["Si", 0.5194, 0.2146, 0.9956], ["Ge", 0.7332, 0.0085, 0.9991], ["Si", 0.4842, 0.7455, 0.9933], ["Ge", 0.7696, 0.4767, 0.0033], ["O", 0.2206, 0.8637, 0.6148], ["O", 0.6566, 0.6234, 0.5762], ["O", 0.4051, 0.7982, 0.7661], ["O", 0.438, 0.4108, 0.5613], ["Hf", 0.0316, 0.6297, 0.5498], ["O", 0.7687, 0.9619, 0.9445], ["O", 0.5099, 0.5939, 0.4954], ["O", 0.9527, 0.9413, 0.6836], ["Hf", 0.1585, 0.4824, 0.7331], ["O", 0.3637, 0.4337, 0.4683], ["O", 0.388, 0.853, 0.9812], ["O", 0.9269, 0.5971, 0.5994], ["O", 0.7608, 0.7269, 0.8977], ["O", 0.7552, 0.5761, 0.7864], ["Hf", 0.3022, 0.9476, 0.7501], ["Ti", 0.6577, 0.0013, 0.8958], ["O", 0.8007, 0.9718, 0.8609], ["Hf", 0.5596, 0.4966, 0.6058], ["Hf", 0.8002, 0.6983, 0.7428], ["Hf", 0.8627, 0.3996, 0.9096], ["Ti", 0.1047, 0.9592, 0.6468], ["O", 0.3586, 0.1682, 0.6638], ["Hf", 0.44, 0.8319, 0.8355], ["O", 0.6856, 0.1122, 0.746], ["Ti", 0.373, 0.7973, 0.6129], ["O", 0.0192, 0.4816, 0.6849], ["O", 0.6829, 0.9814, 0.6688], ["O", 0.4305, 0.2286, 0.8191], ["O", 0.1486, 0.879, 0.784], ["O", 0.7963, 0.0989, 0.5945], ["O", 0.5655, 0.971, 0.7995], ["O", 0.5432, 0.687, 0.846], ["O", 0.6198, 0.1427, 0.8721], ["Hf", 0.5193, 0.2521, 0.5356], ["O", 0.2136, 0.3527, 0.684], ["Ti", 0.6126, 0.7086, 0.5299], ["O", 0.2714, 0.4558, 0.9484], ["O", 0.0643, 0.2078, 0.9605], ["O", 0.8304, 0.6442, 0.6835], ["Hf", 0.8953, 0.8424, 0.9015], ["O", 0.4728, 0.4544, 0.8737], ["O", 0.123, 0.5363, 0.7987], ["Hf", 0.0471, 0.2837, 0.6664], ["O", 0.6079, 0.3531, 0.8038], ["O", 0.2069, 0.9932, 0.9559], ["Hf", 0.5106, 0.0837, 0.6539], ["O", 0.6127, 0.2429, 0.6603], ["O", 0.5354, 0.1268, 0.5819], ["O", 0.1676, 0.9286, 0.704], ["O", 0.0814, 0.2173, 0.8349], ["O", 0.7624, 0.365, 0.7377], ["O", 0.8523, 0.3776, 0.4643], ["Ti", 0.7672, 0.4253, 0.8055], ["Ti", 0.834, 0.019, 0.6484], ["O", 0.6491, 0.3484, 0.5744], ["Hf", 0.3349, 0.5536, 0.5371], ["O", 0.4619, 0.9903, 0.7109], ["O", 0.4019, 0.7566, 0.6663], ["O", 0.7064, 0.8866, 0.5496], ["Hf", 0.4474, 0.6602, 0.7206], ["Hf", 0.6001, 0.3915, 0.7076], ["O", 0.7201, 0.4467, 0.6482], ["O", 0.1814, 0.5431, 0.5662], ["O", 0.259, 0.1315, 0.7536], ["O", 0.1186, 0.624, 0.9825], ["Hf", 0.6264, 0.6102, 0.8958], ["O", 0.7334, 0.5003, 0.9473], ["O", 0.8563, 0.171, 0.675], ["O", 0.2601, 0.3719, 0.8469], ["Hf", 0.853, 0.203, 0.7458], ["O", 0.9639, 0.7992, 0.9602], ["Hf", 0.918, 0.118, 0.8463], ["O", 0.933, 0.3941, 0.8075], ["Hf", 0.4331, 0.4135, 0.8077], ["Hf", 0.1247, 0.7206, 0.8166], ["O", 0.9613, 0.9415, 0.607], ["Hf", 0.7586, 0.2711, 0.6187], ["Ti", 0.3214, 0.2485, 0.7151], ["O", 0.6558, 0.2478, 0.4917], ["O", 0.3515, 0.2317, 0.5045], ["O", 0.4794, 0.2748, 0.7312], ["O", 0.3251, 0.9961, 0.8181], ["O", 0.0173, 0.2697, 0.7288], ["O", 0.1084, 0.1204, 0.6438], ["O", 0.2669, 0.1756, 0.8938], ["O", 0.364, 0.8888, 0.4643], ["O", 0.5023, 0.5109, 0.7544], ["O", 0.5218, 0.0388, 0.5017], ["Hf", 0.6051, 0.1609, 0.8073], ["O", 0.2834, 0.7437, 0.8448], ["O", 0.733, 0.699, 0.4894], ["Ti", 0.1374, 0.1006, 0.9224], ["O", 0.9888, 0.7981, 0.5362], ["O", 0.8544, 0.8876, 0.4639], ["O", 0.8671, 0.2316, 0.8943], ["O", 0.9737, 0.0466, 0.5035], ["O", 0.6185, 0.1143, 0.9785], ["O", 0.478, 0.9328, 0.6127], ["Ti", 0.886, 0.5227, 0.6495], ["Ti", 0.0809, 0.3998, 0.8364], ["O", 0.4842, 0.8183, 0.5411], ["O", 0.4138, 0.6349, 0.5877], ["O", 0.0261, 0.4499, 0.8884], ["O", 0.024, 0.0158, 0.8904], ["O", 0.9238, 0.3499, 0.6222], ["O", 0.8049, 0.8807, 0.7503], ["O", 0.2818, 0.3719, 0.7637], ["O", 0.5277, 0.9105, 0.8884], ["O", 0.9811, 0.7282, 0.7609], ["O", 0.7454, 0.4706, 0.866], ["Hf", 0.3542, 0.3526, 0.9074], ["O", 0.9927, 0.5392, 0.4976], ["Ti", 0.5577, 0.9614, 0.5561], ["Hf", 0.8911, 0.9395, 0.5476], ["Hf", 0.2618, 0.1658, 0.8229], ["O", 0.8923, 0.3658, 0.9803], ["O", 0.4588, 0.2761, 0.9535], ["O", 0.2549, 0.688, 0.4973], ["O", 0.0061, 0.7609, 0.8604], ["Hf", 0.998, 0.9086, 0.7467], ["O", 0.95, 0.0623, 0.7795], ["Hf", 0.6269, 0.9341, 0.7387], ["O", 0.5059, 0.5171, 0.6692], ["O", 0.2679, 0.613, 0.7248], ["O", 0.619, 0.7459, 0.7279], ["O", 0.5378, 0.6735, 0.9516], ["O", 0.7889, 0.215, 0.8105]]}, "definitions": "The barrier for holes is the channel's valence edge less the insulator's, and that for electrons is the insulator's conduction edge less the channel's. By our own rule, the glass's valence edge passes over one filled level for every 20 anions, which in oxides usually puts it 0.2 to 0.7 eV under the highest, and with nitrogen can put it further. Its conduction edge passes over up to as many empty levels that are spread over fewer than ten atoms.", "run_times": ["r²SCAN and HSE06 on the channel's crystal in our DFT code (8 atoms): 120 s on 16 vCPUs (Intel Xeon).", "melt, quench and vibrations of the glass with PET-MAD, 6 runs (99 atoms): 1,071 to 1,687 s each on 4 vCPUs (AMD EPYC, Intel Xeon).", "r²SCAN relaxation of the glass in our DFT code, 6 runs (99 atoms): 210 to 593 s each on 16 vCPUs (AMD EPYC).", "levels of the glass in our DFT code, once with HSE06 and twice with dielectric-dependent PBE0, 6 runs (99 atoms): 359 to 707 s each on 16 vCPUs (AMD EPYC, Intel Xeon).", "melt and quench of the insulator on the channel with PET-MAD, 10 runs (215 atoms): 552 to 2,892 s each on 16 vCPUs (AMD EPYC, Intel Xeon).", "r²SCAN relaxation of the stack in our DFT code, 10 runs (215 atoms): 190 to 513 s each on 16 vCPUs (AMD EPYC, Intel Xeon)."]}